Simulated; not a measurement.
{"material": "amorphous Ga₀.₆Ta₀.₄O₁.₉ on Si", "family": "amorphous insulators on silicon, germanium and other cubic channels", "design": {"channel": "Si", "host": "Ga", "guest": "Ta", "share": 0.4, "nitrogen": 0}, "what": "one cell of amorphous Ga₀.₆Ta₀.₄O₁.₉", "formula": "Ga23Ta15O72", "method": "Quenched from the melt with the learned potential PET-MAD, which also gave the vibrations, and relaxed with its cell in r²SCAN (our DFT code). The gap with vibrations is from one snapshot, so its difference from the gap at rest is noisy. A gap is at Γ. It passes over one filled level for every 20 anions, and up to as many empty ones that are spread over fewer than ten atoms. The optical permittivity is from r²SCAN in VASP.", "check_against_measurements": {"summary": "This method failed its check, against internal photoemission from one group on 12 channels and photoemission from seven groups on silicon. Between channels, a change in the insulator's conduction edge over the channel's valence edge was 0.68 eV off (root mean square), where 0.5 was allowed and predicting no change gives 0.70. A change of insulator was 0.69 eV off for electrons, against 0.64, and 0.87 for holes, against 0.92. Without silica, both were about twice as far off as predicting no change. Against internal photoemission, the conduction edges of insulators other than silica lay 0.5 eV too low on silicon, on average, and 0.5 eV too high on germanium. Barriers for holes were 0.7 eV too high on average, and Al₂O₃'s and HfO₂'s on silicon 0.9 to 2.3 eV too high. Nine of the alloy channels weren't compared, SiGe among them. The channel's gap, which the barrier for electrons subtracts, is unchecked, as are the density, the permittivity and the bonds.", "properties": {}}, "caveats": ["By our own rule, a cell is partly crystallised if its cations' strongest Bragg peak is over half a perfect crystal's. Glassy ones have 0.15 to 0.4 of it, and some lie between.", "The hybrid's gaps of these glasses can miss those of real films by about 2 eV either way. Silica's is 9.9 eV against a measured 8.9 (Afanas'ev and Stesmans, 2000)."], "quench_ps": 14.1, "partly_crystallised": false, "density_g_cm3": 5.684, "optical_permittivity_zz": 3.366, "gap_ev": {"r2scan": 3.663, "hse06": 4.774, "dielectric_dependent_pbe0": 5.984, "dielectric_dependent_pbe0_with_vibrations": 5.77}, "cations": {"Ga": {"anions_around": 4.391, "median_bond_angstrom": 1.882}, "Ta": {"anions_around": 5.467, "median_bond_angstrom": 1.959}}, "largest_force_left_ev_angstrom": 0.054, "structure_from_learned_potential": {"lattice_angstrom": [[11.663, 0.0, 0.0], [0.0, 11.663, 0.0], [0.0, 0.0, 11.663]], "sites_fractional": [["O", 0.2073, 0.2529, 0.6855], ["Ta", 0.3777, 0.7602, 0.3682], ["O", 0.5649, 0.2358, 0.3988], ["O", 0.9602, 0.2189, 0.609], ["O", 0.4489, 0.62, 0.3441], ["Ta", 0.5164, 0.2118, 0.2515], ["Ta", 0.629, 0.7784, 0.9825], ["Ta", 0.618, 0.0233, 0.6356], ["Ga", 0.037, 0.8448, 0.6988], ["O", 0.3711, 0.145, 0.2857], ["Ga", 0.5208, 0.9312, 0.1646], ["O", 0.6087, 0.0272, 0.7958], ["O", 0.0233, 0.4941, 0.4], ["O", 0.6359, 0.8184, 0.1482], ["O", 0.5113, 0.9245, 0.0073], ["O", 0.3664, 0.1965, 0.5132], ["Ga", 0.7642, 0.2862, 0.0991], ["O", 0.7007, 0.2087, 0.2224], ["O", 0.1924, 0.4758, 0.206], ["O", 0.7885, 0.0641, 0.6829], ["Ga", 0.5103, 0.2699, 0.545], ["Ga", 0.7936, 0.5436, 0.087], ["Ga", 0.7567, 0.0013, 0.8412], ["O", 0.0529, 0.3001, 0.2502], ["O", 0.5475, 0.4329, 0.5006], ["O", 0.7981, 0.6507, 0.2158], ["O", 0.0202, 0.6745, 0.2494], ["Ga", 0.1382, 0.7724, 0.2248], ["O", 0.0501, 0.8064, 0.8497], ["O", 0.3972, 0.8234, 0.7313], ["O", 0.3686, 0.1193, 0.8724], ["Ga", 0.9837, 0.4993, 0.9008], ["O", 0.2875, 0.8449, 0.9237], ["O", 0.1794, 0.8273, 0.628], ["O", 0.7898, 0.5237, 0.4094], ["Ta", 0.8025, 0.2297, 0.6514], ["O", 0.7951, 0.9424, 0.2561], ["Ga", 0.9061, 0.5657, 0.306], ["O", 0.6751, 0.2784, 0.9688], ["O", 0.3059, 0.9691, 0.4541], ["Ga", 0.752, 0.7907, 0.2568], ["O", 0.8893, 0.1321, 0.3607], ["O", 0.9133, 0.7844, 0.6216], ["O", 0.4109, 0.5649, 0.7341], ["Ta", 0.2698, 0.1199, 0.411], ["Ga", 0.3747, 0.973, 0.9443], ["Ga", 0.5615, 0.3934, 0.0241], ["Ga", 0.9439, 0.1626, 0.9311], ["O", 0.0151, 0.9986, 0.7091], ["O", 0.2479, 0.0407, 0.6834], ["O", 0.5735, 0.049, 0.2478], ["Ta", 0.7654, 0.7565, 0.5701], ["O", 0.3055, 0.368, 0.8615], ["Ga", 0.0716, 0.5698, 0.1327], ["Ta", 0.1479, 0.4128, 0.3548], ["O", 0.4169, 0.7971, 0.5171], ["O", 0.685, 0.0292, 0.4665], ["O", 0.5759, 0.4386, 0.867], ["O", 0.9322, 0.4877, 0.1598], ["O", 0.7825, 0.315, 0.5029], ["O", 0.4458, 0.2946, 0.6921], ["O", 0.8334, 0.4789, 0.9274], ["O", 0.2491, 0.2873, 0.0927], ["Ta", 0.7442, 0.0742, 0.3264], ["Ga", 0.0719, 0.2822, 0.0954], ["O", 0.4955, 0.7042, 0.9234], ["O", 0.1137, 0.0824, 0.4991], ["O", 0.122, 0.8783, 0.1048], ["O", 0.3141, 0.0453, 0.0754], ["O", 0.4175, 0.8554, 0.2497], ["Ta", 0.1501, 0.7577, 0.9626], ["O", 0.0797, 0.1317, 0.0398], ["Ga", 0.7308, 0.3777, 0.8529], ["Ta", 0.3762, 0.6926, 0.8202], ["O", 0.6613, 0.8598, 0.6306], ["O", 0.4555, 0.0298, 0.6318], ["Ta", 0.1527, 0.3426, 0.8173], ["O", 0.748, 0.7724, 0.4153], ["O", 0.7086, 0.6489, 0.0061], ["O", 0.4322, 0.4804, 0.0471], ["O", 0.4332, 0.3718, 0.2666], ["Ta", 0.087, 0.1257, 0.6533], ["O", 0.2804, 0.4638, 0.4314], ["O", 0.689, 0.4293, 0.1266], ["Ga", 0.3318, 0.4157, 0.1403], ["O", 0.2204, 0.7575, 0.3548], ["Ta", 0.7131, 0.4576, 0.529], ["O", 0.1492, 0.0713, 0.2795], ["O", 0.8381, 0.2541, 0.8087], ["O", 0.7352, 0.3931, 0.6885], ["O", 0.0638, 0.4647, 0.766], ["O", 0.0839, 0.3863, 0.9711], ["Ga", 0.0379, 0.1684, 0.3457], ["Ga", 0.4318, 0.4722, 0.3897], ["Ta", 0.3168, 0.9045, 0.6095], ["Ga", 0.3476, 0.1939, 0.0162], ["O", 0.1976, 0.6774, 0.1075], ["Ga", 0.1613, 0.0316, 0.1253], ["O", 0.2312, 0.6441, 0.8724], ["O", 0.7208, 0.6085, 0.6105], ["O", 0.1626, 0.2608, 0.4196], ["O", 0.8619, 0.0354, 0.9414], ["O", 0.7239, 0.848, 0.8802], ["O", 0.0295, 0.6244, 0.9848], ["Ga", 0.3544, 0.1625, 0.7097], ["O", 0.9096, 0.261, 0.0543], ["O", 0.632, 0.1926, 0.6178], ["Ga", 0.4408, 0.4192, 0.7907], ["O", 0.0615, 0.2016, 0.8257], ["O", 0.4839, 0.2456, 0.0855]]}, "structure_after_r2scan": {"lattice_angstrom": [[11.416, -0.029, 0.049], [-0.029, 11.83, -0.024], [0.049, -0.024, 11.833]], "sites_fractional": [["O", 0.2116, 0.2469, 0.6922], ["Ta", 0.3808, 0.7575, 0.3684], ["O", 0.5688, 0.2302, 0.3965], ["O", 0.9633, 0.216, 0.6169], ["O", 0.4464, 0.6148, 0.3515], ["Ta", 0.512, 0.2126, 0.2516], ["Ta", 0.639, 0.7827, 0.9786], ["Ta", 0.6209, 0.0214, 0.6326], ["Ga", 0.0363, 0.8448, 0.7049], ["O", 0.3658, 0.145, 0.2859], ["Ga", 0.5277, 0.9288, 0.1629], ["O", 0.6026, 0.0231, 0.7918], ["O", 0.0184, 0.4947, 0.3963], ["O", 0.6483, 0.8229, 0.1422], ["O", 0.5166, 0.9234, 0.0077], ["O", 0.3605, 0.2003, 0.5075], ["Ga", 0.7595, 0.2892, 0.0981], ["O", 0.6979, 0.2095, 0.2185], ["O", 0.1919, 0.4769, 0.208], ["O", 0.7874, 0.0662, 0.6833], ["Ga", 0.5084, 0.2636, 0.5418], ["Ga", 0.7916, 0.5463, 0.0861], ["Ga", 0.7538, 0.005, 0.8382], ["O", 0.0493, 0.3045, 0.2413], ["O", 0.5445, 0.4256, 0.501], ["O", 0.7887, 0.6486, 0.2187], ["O", 0.0171, 0.6755, 0.2486], ["Ga", 0.1376, 0.7735, 0.2239], ["O", 0.0535, 0.8033, 0.8525], ["O", 0.3982, 0.8201, 0.7246], ["O", 0.3725, 0.1202, 0.8787], ["Ga", 0.9862, 0.5001, 0.9011], ["O", 0.2932, 0.8454, 0.9236], ["O", 0.1772, 0.8317, 0.6264], ["O", 0.7838, 0.5209, 0.4075], ["Ta", 0.8024, 0.233, 0.6519], ["O", 0.794, 0.9444, 0.2622], ["Ga", 0.9004, 0.5668, 0.3038], ["O", 0.6713, 0.2817, 0.9686], ["O", 0.3073, 0.973, 0.4565], ["Ga", 0.757, 0.7917, 0.2581], ["O", 0.8825, 0.1374, 0.3604], ["O", 0.9137, 0.7813, 0.6275], ["O", 0.4168, 0.5642, 0.7305], ["Ta", 0.2617, 0.1191, 0.414], ["Ga", 0.3789, 0.9739, 0.9453], ["Ga", 0.5586, 0.3946, 0.0213], ["Ga", 0.9403, 0.1644, 0.9325], ["O", 0.0106, 0.9955, 0.7186], ["O", 0.2498, 0.0355, 0.6975], ["O", 0.5708, 0.0493, 0.2456], ["Ta", 0.7668, 0.7547, 0.5688], ["O", 0.3072, 0.3728, 0.8579], ["Ga", 0.0731, 0.572, 0.1332], ["Ta", 0.1417, 0.41, 0.3523], ["O", 0.4181, 0.8013, 0.5133], ["O", 0.6808, 0.0261, 0.4657], ["O", 0.5751, 0.4401, 0.8662], ["O", 0.9305, 0.4916, 0.1588], ["O", 0.7887, 0.3193, 0.5075], ["O", 0.4491, 0.2897, 0.6916], ["O", 0.8328, 0.4783, 0.9278], ["O", 0.2479, 0.2878, 0.0915], ["Ta", 0.7362, 0.0749, 0.3264], ["Ga", 0.0723, 0.283, 0.0895], ["O", 0.5069, 0.7056, 0.9154], ["O", 0.1214, 0.0791, 0.5148], ["O", 0.1215, 0.8779, 0.1062], ["O", 0.3139, 0.0434, 0.0762], ["O", 0.4318, 0.847, 0.2523], ["Ta", 0.1556, 0.7567, 0.9633], ["O", 0.0758, 0.1301, 0.0445], ["Ga", 0.7309, 0.378, 0.8523], ["Ta", 0.3848, 0.6921, 0.8145], ["O", 0.6612, 0.8597, 0.6257], ["O", 0.454, 0.0352, 0.6303], ["Ta", 0.1528, 0.3426, 0.8169], ["O", 0.7613, 0.771, 0.4152], ["O", 0.7257, 0.659, 0.0025], ["O", 0.4309, 0.4819, 0.0508], ["O", 0.4319, 0.3702, 0.2689], ["Ta", 0.0885, 0.1201, 0.6636], ["O", 0.2749, 0.4558, 0.4321], ["O", 0.686, 0.4325, 0.1237], ["Ga", 0.3313, 0.4142, 0.1429], ["O", 0.2205, 0.7626, 0.3524], ["Ta", 0.7117, 0.4575, 0.5304], ["O", 0.1406, 0.0702, 0.28], ["O", 0.8333, 0.2547, 0.8086], ["O", 0.7332, 0.3941, 0.6888], ["O", 0.0632, 0.4622, 0.7651], ["O", 0.0859, 0.3864, 0.9684], ["Ga", 0.0295, 0.1756, 0.3296], ["Ga", 0.4298, 0.4682, 0.3921], ["Ta", 0.3179, 0.9073, 0.6087], ["Ga", 0.3479, 0.1903, 0.0214], ["O", 0.2003, 0.6799, 0.1088], ["Ga", 0.1572, 0.0298, 0.1272], ["O", 0.2396, 0.6453, 0.8748], ["O", 0.7185, 0.6084, 0.6069], ["O", 0.1474, 0.2569, 0.415], ["O", 0.8505, 0.0432, 0.9452], ["O", 0.7311, 0.8515, 0.8735], ["O", 0.0343, 0.6222, 0.9852], ["Ga", 0.3587, 0.1578, 0.7196], ["O", 0.9076, 0.266, 0.0502], ["O", 0.6331, 0.1898, 0.6129], ["Ga", 0.4437, 0.4179, 0.7829], ["O", 0.0621, 0.1997, 0.831], ["O", 0.4824, 0.2476, 0.0892]]}, "run_times": ["r²SCAN and HSE06 on the channel's crystal in our DFT code (8 atoms): 26 s on 16 vCPUs (Intel Xeon).", "melt, quench and vibrations of the glass with PET-MAD, 6 runs (110 atoms): 1,133 to 1,298 s each on 4 vCPUs (Intel Xeon).", "r²SCAN relaxation of the glass in our DFT code, 6 runs (110 atoms): 248 to 396 s each on 16 vCPUs (AMD EPYC, Intel Xeon).", "levels of the glass in our DFT code, once with HSE06 and twice with dielectric-dependent PBE0, 6 runs (110 atoms): 344 to 570 s each on 16 vCPUs (AMD EPYC).", "melt and quench of the insulator on the channel with PET-MAD, 10 runs (220 atoms): 1,293 to 3,387 s each on 16 vCPUs (AMD EPYC).", "r²SCAN relaxation of the stack in our DFT code, 10 runs (220 atoms): 102 to 489 s each on 16 vCPUs (AMD EPYC, Intel Xeon)."]}